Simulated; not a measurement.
{"formula": "CsRbCdBr4", "space_group": "P2_1/m", "property": "Bader charges", "method": {"name": "r²SCAN+rVV10, with Bader's analysis of the density", "program": "our DFT code", "known_error": "In our tests on over 100 crystals, our DFT code's and VASP's mean charges of an element differed by 0.01 e in the median, and by about 0.3 e at most, in perchlorates, where our DFT code's match a calculation with all the electrons."}, "notes": ["A Bader charge is not an oxidation state: in a salt it's usually smaller, and in an alloy it also counts how the atoms share the space.", "Our own script averages the atoms' charges, and gives any maximum of the density on a bond between two like atoms of a non-metal or metalloid to those atoms.", "The remaining notes are on the crystal's structure and ground state.", "The gap of a halide in r²SCAN+rVV10 is typically 25 to 35% too narrow, by our tests."], "structure": {"cell": {"a": 7.099, "b": 7.664, "c": 10.366, "beta": 111.55}, "sites": [["Cs", "2e", 0.1953, 0.25, 0.4125], ["Rb", "2e", 0.3083, 0.25, 0.9657], ["Cd", "2e", 0.6935, 0.25, 0.7864], ["Br", "2e", 0.8793, 0.25, 0.0553], ["Br", "2e", 0.9216, 0.25, 0.6436], ["Br", "4f", 0.5488, 0.016, 0.2713]], "relaxed_in": "r²SCAN+rVV10", "starting_structure": "a calculated one from the Alexandria database"}, "values": {"mean_charges_e": {"Cs": 0.86, "Rb": 0.85, "Cd": 0.97, "Br": -0.67}, "mean_basin_volumes_Å3": {"Cs": 40.6, "Rb": 29.2, "Cd": 20.4, "Br": 43.0}}, "ground_state": {"method": "r²SCAN+rVV10", "program": "our DFT code", "energy_above_hull_meV_per_atom": 30, "magnetic_order": "none"}, "run_times": {"this_property": ["Our DFT code, r²SCAN+rVV10 single point with Bader charges (14 atoms, 72 k-points): 11 s on 16 vCPUs (AMD EPYC)."]}}